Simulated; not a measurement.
{"series": "A molecule breaks one of a surface atom's bonds (the etchant: HF; the proton's relay: none; the surface: Si(110), with one F on each top Si atom; the site: 1; the atom's end groups: F; the atom's bonds to the solid: 3; the kind of bond: one to the solid)", "what_changes": "the bond", "about": "These values are gathered from the members' own records, and the series may have further members that aren't given here. A pair of members is compared in the methods that have both. The methods disagree on it if two put it in opposite orders, each by more than any stated margin, and it's otherwise too close to tell if one is within that margin. Signs are counted likewise. A percentage is null where the mean size is within the margin. Agreement between methods doesn't show that they're right.", "quantities": [{"quantity": "the barrier from the lowest earlier minimum on the surface to the saddle, in eV", "methods_and_checks": ["Plane-wave PAW DFT on slabs in VASP 6.6.1, with no zero-point terms. A learned potential proposed the structures, r²SCAN+rVV10 converged them, and any other method is a single point on those. Where 17 saddles from the same search were set against experiments, mostly for small molecules on silicon and metals, r²SCAN+rVV10's energy from the gas was off by 0.38 eV on average (70% of their mean size), and too low in 16. Against seven measured activation energies of eliminations from silanes, halodisilanes and germanes in the gas, r²SCAN+rVV10 with zero-point terms was off by 0.18 eV on average (8%), and missed our mark on the changes between like reactions (0.28 eV off, or about 100% of their mean size). On those molecules ωB97M-V (7%) and CCSD(T) (5%) met our marks. The highest step of one atom's removal didn't predict the measured activation energies of eight whole etches of Si and SiO₂, and missed our mark. Three of those, all by halogens or their atoms, had a stage for which no path to a stable product was found, and the other five were off by 0.8 eV on average (about 80%). These checks, and any counts of repeated searches, are from calculations in our DFT code, another code. The quickest 26 of 28 steps that were searched afresh in both codes had the same sort of outcome, though in one a search found only a part of the path. Their r²SCAN+rVV10 barriers and other energies differed by a mean 0.018 eV (under 2%), and by at most 0.05 eV but for two reaction energies (0.13 and 0.28 eV), whose searches probably found different products. The other 2 weren't compared. RPBE has no dispersion term, so can put a state that dispersion binds, as it does a large adsorbed molecule, far too high. The methods' agreement is therefore also counted without it. A value “on a cluster” is a hybrid's on the slab, corrected to the named method on a cluster that is cut from it, and so isn't independent of that hybrid's."], "members": [{"member": "to *Si (a back bond)", "r²SCAN+rVV10": 1.64, "CCSD(T) on a cluster": 1.82, "HSE06-D3(BJ)": 1.68, "rev-vdW-DF2": 1.57, "RPBE": 1.77, "ωB97M-V on a cluster": 1.67}, {"member": "to *SiF (a chain bond)", "r²SCAN+rVV10": 1.9, "CCSD(T) on a cluster": 2.3, "HSE06-D3(BJ)": 2.11, "rev-vdW-DF2": 1.83, "RPBE": 2.0, "ωB97M-V on a cluster": 2.17}], "agreement": {"margin": 0.03, "all methods but CCSD(T) on a cluster and RPBE and ωB97M-V on a cluster": {"on_each_member's_sign": {"agree": 2, "disagree": 0}, "on_each_pair's_order": {"agree": 1, "disagree": 0}}, "all methods": {"on_each_member's_sign": {"agree": 2, "disagree": 0}, "on_each_pair's_order": {"agree": 1, "disagree": 0}}, "HSE06-D3(BJ) against r²SCAN+rVV10": {"on_each_member's_sign": {"agree": 2, "disagree": 0}, "on_each_pair's_order": {"agree": 1, "disagree": 0}, "mean_difference": 0.125, "mean_absolute_difference_as_percent_of_the_mean_size": 7.1, "mean_absolute_difference_in_changes_between_members_as_percent_of_their_mean_size": 65.4}, "rev-vdW-DF2 against r²SCAN+rVV10": {"on_each_member's_sign": {"agree": 2, "disagree": 0}, "on_each_pair's_order": {"agree": 1, "disagree": 0}, "mean_difference": -0.07, "mean_absolute_difference_as_percent_of_the_mean_size": 4.0, "mean_absolute_difference_in_changes_between_members_as_percent_of_their_mean_size": 0.0}, "CCSD(T) on a cluster against r²SCAN+rVV10": {"on_each_member's_sign": {"agree": 2, "disagree": 0}, "on_each_pair's_order": {"agree": 1, "disagree": 0}, "mean_difference": 0.29, "mean_absolute_difference_as_percent_of_the_mean_size": 16.4, "mean_absolute_difference_in_changes_between_members_as_percent_of_their_mean_size": 84.6}, "RPBE against r²SCAN+rVV10": {"on_each_member's_sign": {"agree": 2, "disagree": 0}, "on_each_pair's_order": {"agree": 1, "disagree": 0}, "mean_difference": 0.115, "mean_absolute_difference_as_percent_of_the_mean_size": 6.5, "mean_absolute_difference_in_changes_between_members_as_percent_of_their_mean_size": 11.5}, "ωB97M-V on a cluster against r²SCAN+rVV10": {"on_each_member's_sign": {"agree": 2, "disagree": 0}, "on_each_pair's_order": {"agree": 1, "disagree": 0}, "mean_difference": 0.15, "mean_absolute_difference_as_percent_of_the_mean_size": 8.5, "mean_absolute_difference_in_changes_between_members_as_percent_of_their_mean_size": 92.3}}}, {"quantity": "the largest rise on the whole way from the reactants to the products, any desorption included, in eV", "methods_and_checks": ["Plane-wave PAW DFT on slabs in VASP 6.6.1, with no zero-point terms. A learned potential proposed the structures, r²SCAN+rVV10 converged them, and any other method is a single point on those. Where 17 saddles from the same search were set against experiments, mostly for small molecules on silicon and metals, r²SCAN+rVV10's energy from the gas was off by 0.38 eV on average (70% of their mean size), and too low in 16. Against seven measured activation energies of eliminations from silanes, halodisilanes and germanes in the gas, r²SCAN+rVV10 with zero-point terms was off by 0.18 eV on average (8%), and missed our mark on the changes between like reactions (0.28 eV off, or about 100% of their mean size). On those molecules ωB97M-V (7%) and CCSD(T) (5%) met our marks. The highest step of one atom's removal didn't predict the measured activation energies of eight whole etches of Si and SiO₂, and missed our mark. Three of those, all by halogens or their atoms, had a stage for which no path to a stable product was found, and the other five were off by 0.8 eV on average (about 80%). These checks, and any counts of repeated searches, are from calculations in our DFT code, another code. The quickest 26 of 28 steps that were searched afresh in both codes had the same sort of outcome, though in one a search found only a part of the path. Their r²SCAN+rVV10 barriers and other energies differed by a mean 0.018 eV (under 2%), and by at most 0.05 eV but for two reaction energies (0.13 and 0.28 eV), whose searches probably found different products. The other 2 weren't compared. RPBE has no dispersion term, so can put a state that dispersion binds, as it does a large adsorbed molecule, far too high. The methods' agreement is therefore also counted without it. A value “on a cluster” is a hybrid's on the slab, corrected to the named method on a cluster that is cut from it, and so isn't independent of that hybrid's."], "members": [{"member": "to *Si (a back bond)", "r²SCAN+rVV10": 1.64, "CCSD(T) on a cluster": 1.82, "HSE06-D3(BJ)": 1.68, "rev-vdW-DF2": 1.57, "RPBE": 1.84, "ωB97M-V on a cluster": 1.67}, {"member": "to *SiF (a chain bond)", "r²SCAN+rVV10": 1.9, "CCSD(T) on a cluster": 2.3, "HSE06-D3(BJ)": 2.11, "rev-vdW-DF2": 1.83, "RPBE": 2.06, "ωB97M-V on a cluster": 2.17}], "agreement": {"margin": 0.03, "all methods but CCSD(T) on a cluster and RPBE and ωB97M-V on a cluster": {"on_each_member's_sign": {"agree": 2, "disagree": 0}, "on_each_pair's_order": {"agree": 1, "disagree": 0}}, "all methods": {"on_each_member's_sign": {"agree": 2, "disagree": 0}, "on_each_pair's_order": {"agree": 1, "disagree": 0}}, "HSE06-D3(BJ) against r²SCAN+rVV10": {"on_each_member's_sign": {"agree": 2, "disagree": 0}, "on_each_pair's_order": {"agree": 1, "disagree": 0}, "mean_difference": 0.125, "mean_absolute_difference_as_percent_of_the_mean_size": 7.1, "mean_absolute_difference_in_changes_between_members_as_percent_of_their_mean_size": 65.4}, "rev-vdW-DF2 against r²SCAN+rVV10": {"on_each_member's_sign": {"agree": 2, "disagree": 0}, "on_each_pair's_order": {"agree": 1, "disagree": 0}, "mean_difference": -0.07, "mean_absolute_difference_as_percent_of_the_mean_size": 4.0, "mean_absolute_difference_in_changes_between_members_as_percent_of_their_mean_size": 0.0}, "CCSD(T) on a cluster against r²SCAN+rVV10": {"on_each_member's_sign": {"agree": 2, "disagree": 0}, "on_each_pair's_order": {"agree": 1, "disagree": 0}, "mean_difference": 0.29, "mean_absolute_difference_as_percent_of_the_mean_size": 16.4, "mean_absolute_difference_in_changes_between_members_as_percent_of_their_mean_size": 84.6}, "RPBE against r²SCAN+rVV10": {"on_each_member's_sign": {"agree": 2, "disagree": 0}, "on_each_pair's_order": {"agree": 1, "disagree": 0}, "mean_difference": 0.18, "mean_absolute_difference_as_percent_of_the_mean_size": 10.2, "mean_absolute_difference_in_changes_between_members_as_percent_of_their_mean_size": 15.4}, "ωB97M-V on a cluster against r²SCAN+rVV10": {"on_each_member's_sign": {"agree": 2, "disagree": 0}, "on_each_pair's_order": {"agree": 1, "disagree": 0}, "mean_difference": 0.15, "mean_absolute_difference_as_percent_of_the_mean_size": 8.5, "mean_absolute_difference_in_changes_between_members_as_percent_of_their_mean_size": 92.3}}}, {"quantity": "the saddle's energy from the gas, in eV", "methods_and_checks": ["Plane-wave PAW DFT on slabs in VASP 6.6.1, with no zero-point terms. A learned potential proposed the structures, r²SCAN+rVV10 converged them, and any other method is a single point on those. Where 17 saddles from the same search were set against experiments, mostly for small molecules on silicon and metals, r²SCAN+rVV10's energy from the gas was off by 0.38 eV on average (70% of their mean size), and too low in 16. Against seven measured activation energies of eliminations from silanes, halodisilanes and germanes in the gas, r²SCAN+rVV10 with zero-point terms was off by 0.18 eV on average (8%), and missed our mark on the changes between like reactions (0.28 eV off, or about 100% of their mean size). On those molecules ωB97M-V (7%) and CCSD(T) (5%) met our marks. The highest step of one atom's removal didn't predict the measured activation energies of eight whole etches of Si and SiO₂, and missed our mark. Three of those, all by halogens or their atoms, had a stage for which no path to a stable product was found, and the other five were off by 0.8 eV on average (about 80%). These checks, and any counts of repeated searches, are from calculations in our DFT code, another code. The quickest 26 of 28 steps that were searched afresh in both codes had the same sort of outcome, though in one a search found only a part of the path. Their r²SCAN+rVV10 barriers and other energies differed by a mean 0.018 eV (under 2%), and by at most 0.05 eV but for two reaction energies (0.13 and 0.28 eV), whose searches probably found different products. The other 2 weren't compared. RPBE has no dispersion term, so can put a state that dispersion binds, as it does a large adsorbed molecule, far too high. The methods' agreement is therefore also counted without it. A value “on a cluster” is a hybrid's on the slab, corrected to the named method on a cluster that is cut from it, and so isn't independent of that hybrid's."], "members": [{"member": "to *Si (a back bond)", "r²SCAN+rVV10": 1.35, "CCSD(T) on a cluster": 1.66, "HSE06-D3(BJ)": 1.51, "rev-vdW-DF2": 1.36, "RPBE": 1.84, "ωB97M-V on a cluster": 1.5}, {"member": "to *SiF (a chain bond)", "r²SCAN+rVV10": 1.62, "CCSD(T) on a cluster": 2.12, "HSE06-D3(BJ)": 1.93, "rev-vdW-DF2": 1.62, "RPBE": 2.06, "ωB97M-V on a cluster": 1.95}], "agreement": {"margin": 0.03, "all methods but CCSD(T) on a cluster and RPBE and ωB97M-V on a cluster": {"on_each_member's_sign": {"agree": 2, "disagree": 0}, "on_each_pair's_order": {"agree": 1, "disagree": 0}}, "all methods": {"on_each_member's_sign": {"agree": 2, "disagree": 0}, "on_each_pair's_order": {"agree": 1, "disagree": 0}}, "HSE06-D3(BJ) against r²SCAN+rVV10": {"on_each_member's_sign": {"agree": 2, "disagree": 0}, "on_each_pair's_order": {"agree": 1, "disagree": 0}, "mean_difference": 0.235, "mean_absolute_difference_as_percent_of_the_mean_size": 15.8, "mean_absolute_difference_in_changes_between_members_as_percent_of_their_mean_size": 55.6}, "rev-vdW-DF2 against r²SCAN+rVV10": {"on_each_member's_sign": {"agree": 2, "disagree": 0}, "on_each_pair's_order": {"agree": 1, "disagree": 0}, "mean_difference": 0.005, "mean_absolute_difference_as_percent_of_the_mean_size": 0.3, "mean_absolute_difference_in_changes_between_members_as_percent_of_their_mean_size": 3.7}, "CCSD(T) on a cluster against r²SCAN+rVV10": {"on_each_member's_sign": {"agree": 2, "disagree": 0}, "on_each_pair's_order": {"agree": 1, "disagree": 0}, "mean_difference": 0.405, "mean_absolute_difference_as_percent_of_the_mean_size": 27.3, "mean_absolute_difference_in_changes_between_members_as_percent_of_their_mean_size": 70.4}, "RPBE against r²SCAN+rVV10": {"on_each_member's_sign": {"agree": 2, "disagree": 0}, "on_each_pair's_order": {"agree": 1, "disagree": 0}, "mean_difference": 0.465, "mean_absolute_difference_as_percent_of_the_mean_size": 31.3, "mean_absolute_difference_in_changes_between_members_as_percent_of_their_mean_size": 18.5}, "ωB97M-V on a cluster against r²SCAN+rVV10": {"on_each_member's_sign": {"agree": 2, "disagree": 0}, "on_each_pair's_order": {"agree": 1, "disagree": 0}, "mean_difference": 0.24, "mean_absolute_difference_as_percent_of_the_mean_size": 16.2, "mean_absolute_difference_in_changes_between_members_as_percent_of_their_mean_size": 66.7}}}, {"quantity": "the adsorption energy, in eV", "methods_and_checks": ["Plane-wave PAW DFT on slabs in VASP 6.6.1, with no zero-point terms. A learned potential proposed the structures, r²SCAN+rVV10 converged them, and any other method is a single point on those. Where 17 saddles from the same search were set against experiments, mostly for small molecules on silicon and metals, r²SCAN+rVV10's energy from the gas was off by 0.38 eV on average (70% of their mean size), and too low in 16. Against seven measured activation energies of eliminations from silanes, halodisilanes and germanes in the gas, r²SCAN+rVV10 with zero-point terms was off by 0.18 eV on average (8%), and missed our mark on the changes between like reactions (0.28 eV off, or about 100% of their mean size). On those molecules ωB97M-V (7%) and CCSD(T) (5%) met our marks. The highest step of one atom's removal didn't predict the measured activation energies of eight whole etches of Si and SiO₂, and missed our mark. Three of those, all by halogens or their atoms, had a stage for which no path to a stable product was found, and the other five were off by 0.8 eV on average (about 80%). These checks, and any counts of repeated searches, are from calculations in our DFT code, another code. The quickest 26 of 28 steps that were searched afresh in both codes had the same sort of outcome, though in one a search found only a part of the path. Their r²SCAN+rVV10 barriers and other energies differed by a mean 0.018 eV (under 2%), and by at most 0.05 eV but for two reaction energies (0.13 and 0.28 eV), whose searches probably found different products. The other 2 weren't compared. RPBE has no dispersion term, so can put a state that dispersion binds, as it does a large adsorbed molecule, far too high. The methods' agreement is therefore also counted without it. A value “on a cluster” is a hybrid's on the slab, corrected to the named method on a cluster that is cut from it, and so isn't independent of that hybrid's."], "members": [{"member": "to *Si (a back bond)", "r²SCAN+rVV10": -0.29, "CCSD(T) on a cluster": -0.16, "HSE06-D3(BJ)": -0.17, "rev-vdW-DF2": -0.2, "RPBE": 0.07, "ωB97M-V on a cluster": -0.17}, {"member": "to *SiF (a chain bond)", "r²SCAN+rVV10": -0.29, "CCSD(T) on a cluster": -0.18, "HSE06-D3(BJ)": -0.18, "rev-vdW-DF2": -0.2, "RPBE": 0.06, "ωB97M-V on a cluster": -0.22}], "agreement": {"margin": 0.03, "all methods but CCSD(T) on a cluster and RPBE and ωB97M-V on a cluster": {"on_each_member's_sign": {"agree": 2, "disagree": 0}, "on_each_pair's_order": {"agree": 0, "disagree": 0, "too_close_to_tell": 1}}, "all methods": {"on_each_member's_sign": {"agree": 0, "disagree": 2}, "on_each_pair's_order": {"agree": 0, "disagree": 0, "too_close_to_tell": 1}}, "HSE06-D3(BJ) against r²SCAN+rVV10": {"on_each_member's_sign": {"agree": 2, "disagree": 0}, "on_each_pair's_order": {"agree": 0, "disagree": 0, "too_close_to_tell": 1}, "mean_difference": 0.115, "mean_absolute_difference_as_percent_of_the_mean_size": 39.7, "mean_absolute_difference_in_changes_between_members_as_percent_of_their_mean_size": null}, "rev-vdW-DF2 against r²SCAN+rVV10": {"on_each_member's_sign": {"agree": 2, "disagree": 0}, "on_each_pair's_order": {"agree": 0, "disagree": 0, "too_close_to_tell": 1}, "mean_difference": 0.09, "mean_absolute_difference_as_percent_of_the_mean_size": 31.0, "mean_absolute_difference_in_changes_between_members_as_percent_of_their_mean_size": null}, "CCSD(T) on a cluster against r²SCAN+rVV10": {"on_each_member's_sign": {"agree": 2, "disagree": 0}, "on_each_pair's_order": {"agree": 0, "disagree": 0, "too_close_to_tell": 1}, "mean_difference": 0.12, "mean_absolute_difference_as_percent_of_the_mean_size": 41.4, "mean_absolute_difference_in_changes_between_members_as_percent_of_their_mean_size": null}, "RPBE against r²SCAN+rVV10": {"on_each_member's_sign": {"agree": 0, "disagree": 2}, "on_each_pair's_order": {"agree": 0, "disagree": 0, "too_close_to_tell": 1}, "mean_difference": 0.355, "mean_absolute_difference_as_percent_of_the_mean_size": 122.4, "mean_absolute_difference_in_changes_between_members_as_percent_of_their_mean_size": null}, "ωB97M-V on a cluster against r²SCAN+rVV10": {"on_each_member's_sign": {"agree": 2, "disagree": 0}, "on_each_pair's_order": {"agree": 0, "disagree": 0, "too_close_to_tell": 1}, "mean_difference": 0.095, "mean_absolute_difference_as_percent_of_the_mean_size": 32.8, "mean_absolute_difference_in_changes_between_members_as_percent_of_their_mean_size": null}}}, {"quantity": "the reaction energy, in eV", "methods_and_checks": ["Plane-wave PAW DFT on slabs in VASP 6.6.1, with no zero-point terms. A learned potential proposed the structures, r²SCAN+rVV10 converged them, and any other method is a single point on those. Where 17 saddles from the same search were set against experiments, mostly for small molecules on silicon and metals, r²SCAN+rVV10's energy from the gas was off by 0.38 eV on average (70% of their mean size), and too low in 16. Against seven measured activation energies of eliminations from silanes, halodisilanes and germanes in the gas, r²SCAN+rVV10 with zero-point terms was off by 0.18 eV on average (8%), and missed our mark on the changes between like reactions (0.28 eV off, or about 100% of their mean size). On those molecules ωB97M-V (7%) and CCSD(T) (5%) met our marks. The highest step of one atom's removal didn't predict the measured activation energies of eight whole etches of Si and SiO₂, and missed our mark. Three of those, all by halogens or their atoms, had a stage for which no path to a stable product was found, and the other five were off by 0.8 eV on average (about 80%). These checks, and any counts of repeated searches, are from calculations in our DFT code, another code. The quickest 26 of 28 steps that were searched afresh in both codes had the same sort of outcome, though in one a search found only a part of the path. Their r²SCAN+rVV10 barriers and other energies differed by a mean 0.018 eV (under 2%), and by at most 0.05 eV but for two reaction energies (0.13 and 0.28 eV), whose searches probably found different products. The other 2 weren't compared. RPBE has no dispersion term, so can put a state that dispersion binds, as it does a large adsorbed molecule, far too high. The methods' agreement is therefore also counted without it. A value “on a cluster” is a hybrid's on the slab, corrected to the named method on a cluster that is cut from it, and so isn't independent of that hybrid's."], "members": [{"member": "to *Si (a back bond)", "r²SCAN+rVV10": -0.88, "CCSD(T) on a cluster": -0.73, "HSE06-D3(BJ)": -0.57, "rev-vdW-DF2": -0.73, "RPBE": -0.4, "ωB97M-V on a cluster": -0.8}, {"member": "to *SiF (a chain bond)", "r²SCAN+rVV10": -0.39, "CCSD(T) on a cluster": -0.24, "HSE06-D3(BJ)": -0.13, "rev-vdW-DF2": -0.18, "RPBE": 0.41, "ωB97M-V on a cluster": -0.33}], "agreement": {"margin": 0.03, "all methods but CCSD(T) on a cluster and RPBE and ωB97M-V on a cluster": {"on_each_member's_sign": {"agree": 2, "disagree": 0}, "on_each_pair's_order": {"agree": 1, "disagree": 0}}, "all methods": {"on_each_member's_sign": {"agree": 1, "disagree": 1}, "on_each_pair's_order": {"agree": 1, "disagree": 0}}, "HSE06-D3(BJ) against r²SCAN+rVV10": {"on_each_member's_sign": {"agree": 2, "disagree": 0}, "on_each_pair's_order": {"agree": 1, "disagree": 0}, "mean_difference": 0.285, "mean_absolute_difference_as_percent_of_the_mean_size": 44.9, "mean_absolute_difference_in_changes_between_members_as_percent_of_their_mean_size": 10.2}, "rev-vdW-DF2 against r²SCAN+rVV10": {"on_each_member's_sign": {"agree": 2, "disagree": 0}, "on_each_pair's_order": {"agree": 1, "disagree": 0}, "mean_difference": 0.18, "mean_absolute_difference_as_percent_of_the_mean_size": 28.3, "mean_absolute_difference_in_changes_between_members_as_percent_of_their_mean_size": 12.2}, "CCSD(T) on a cluster against r²SCAN+rVV10": {"on_each_member's_sign": {"agree": 2, "disagree": 0}, "on_each_pair's_order": {"agree": 1, "disagree": 0}, "mean_difference": 0.15, "mean_absolute_difference_as_percent_of_the_mean_size": 23.6, "mean_absolute_difference_in_changes_between_members_as_percent_of_their_mean_size": 0.0}, "RPBE against r²SCAN+rVV10": {"on_each_member's_sign": {"agree": 1, "disagree": 1}, "on_each_pair's_order": {"agree": 1, "disagree": 0}, "mean_difference": 0.64, "mean_absolute_difference_as_percent_of_the_mean_size": 100.8, "mean_absolute_difference_in_changes_between_members_as_percent_of_their_mean_size": 65.3}, "ωB97M-V on a cluster against r²SCAN+rVV10": {"on_each_member's_sign": {"agree": 2, "disagree": 0}, "on_each_pair's_order": {"agree": 1, "disagree": 0}, "mean_difference": 0.07, "mean_absolute_difference_as_percent_of_the_mean_size": 11.0, "mean_absolute_difference_in_changes_between_members_as_percent_of_their_mean_size": 4.1}}}]}